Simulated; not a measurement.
{"formula": "NaPu3S4", "space_group": "Cmmm", "property": "band gap", "method": {"name": "HSE06, without phonons or spin–orbit coupling", "program": "dft", "known_error": "In our tests HSE06 left no gap in two magnets that are measured to have one of about 1 eV or more."}, "notes": ["The calculation keeps the crystal's symmetry, so it could miss a gap that needs orbitals or charges to order, or atoms to pair.", "The remaining notes are on the crystal's structure and ground state.", "A partly filled 5f shell has several states in r²SCAN, and a calculation can end in one that is up to 0.1 eV per atom above the lowest, with another gap and another ranking of the magnetic orders. In our tests, r²SCAN's volumes for metals with moments on plutonium ran from 6% too small to 10% too large.", "The ground state's moments on plutonium are the spins alone, without the orbital moments that spin–orbit coupling brings. The real moments on plutonium, and their order, may be quite different, and in many such metals they vanish.", "DFT can miss strong correlation in the 5f bands of plutonium, so the real states at the Fermi level may be quite different.", "r²SCAN can give a metal moments that are too large, or that the real one lacks, and can choose the wrong order."], "values": {"band_gap_eV": 0.0}, "structure": {"cell": {"a": 8.129, "b": 11.378, "c": 4.013}, "sites": [["Na", "2a", 0, 0, 0], ["Pu", "2b", 0.5, 0, 0], ["Pu", "4f", 0.25, 0.25, 0.5], ["S", "4h", 0.2549, 0, 0.5], ["S", "4i", 0, 0.2506, 0]], "relaxed_in": "r²SCAN", "starting_structure": "a calculated one from the Alexandria database"}, "ground_state": {"method": "r²SCAN", "program": "dft", "energy_above_hull_meV_per_atom": 3, "band_gap_eV": 0.0, "band_gap_with_spin_orbit_eV": 0.0, "magnetic_order": "ferromagnetic"}, "notes_on_the_results": {"notes": ["It isn't counted as a half-metal in HSE06: the minority spin has a gap of 3.16 eV, but the Fermi level lies at or beyond its upper edge.", "The remaining notes are on the crystal's structure and ground state.", "Spin–orbit coupling takes the ground state's density of states at the Fermi level from 0.60 to 0.73 per eV per atom."]}, "run_times": {"this_property": ["HSE06 single point with band energies, 2 runs (8 atoms, 105 k-points, bands at 12 k-points, spin-polarised): 9.5 to 16 min each on 16 vCPUs (Intel Xeon).", "PBEsol+U single point, 3 runs (8 atoms, 16 k-points, spin-polarised): 15 to 53 s each on 4 vCPUs (Intel Xeon), summing to 89 s.", "PBEsol+U search for the lowest filling of the orbitals (8 atoms, 16 k-points, spin-polarised, light settings): 86 s on 4 vCPUs (Intel Xeon).", "HSE06 single point with band energies, with its SCF unconverged, 4 runs (8 atoms, 105 k-points, bands at 12 k-points, spin-polarised): 76 s to 3.5 min each on 16 vCPUs, summing to 9.0 min.", "Together these used 9.5 vCPU-hours."]}}